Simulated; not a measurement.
{"formula": "PdAu5In2", "space_group": "Pbam", "property": "Bader charges", "method": {"name": "r²SCAN, with Bader's analysis of the density", "program": "our DFT code", "known_error": "In our tests on over 100 crystals, our DFT code's and VASP's mean charges of an element differed by 0.01 e in the median, and by about 0.3 e at most, in perchlorates, where our DFT code's match a calculation with all the electrons."}, "notes": ["A Bader charge is not an oxidation state: in a salt it's usually smaller, and in an alloy it also counts how the atoms share the space.", "Our own script averages the atoms' charges, and gives any maximum of the density on a bond between two like atoms of a non-metal or metalloid to those atoms.", "Electrons between the atoms, as in an electride, count as an atom's unless the density has a maximum there.", "The values leave out spin–orbit coupling."], "values": {"mean_charges_e": {"Pd": -0.2, "Au": -0.32, "In": 0.9}, "mean_basin_volumes_Å3": {"Pd": 16.9, "Au": 19.2, "In": 15.3}}, "structure": {"cell": {"a": 5.894, "b": 11.816, "c": 4.122}, "sites": [["Pd", "2a", 0, 0, 0], ["Au", "2c", 0, 0.5, 0], ["Au", "4g", 0.0067, 0.2511, 0], ["Au", "4h", 0.2476, 0.627, 0.5], ["In", "4h", 0.236, 0.8811, 0.5]], "relaxed_in": "r²SCAN", "starting_structure": "a calculated one from the Alexandria database"}, "ground_state": {"method": "r²SCAN", "program": "our DFT code", "energy_above_hull_meV_per_atom": 15, "magnetic_order": "none"}, "run_times": {"this_property": ["Our DFT code, r²SCAN single point with Bader charges (16 atoms, 288 k-points): 39 s on 16 vCPUs (Intel Xeon)."]}}